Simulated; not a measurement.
{"formula": "SnB2O3F2", "space_group": "P31m", "property": "point defect", "of": {"defect": "O on F's site"}, "method": {"name": "r²SCAN+rVV10 supercell at one k-point, searched from several starting structures in PBEsol, corrected for its size, and set against HSE06's band edges", "program": "VASP 6.6.1, with our DFT code for the band edges and the permittivity, and pydefect 0.10.1 for the correction"}, "notes": ["Charges from +1 to −1 were calculated, in a supercell of 96 atoms whose images lie 10.1 Å apart. There, at one mean-value k-point, away from Γ, VASP relaxed nine defect structures with PBEsol, and then, with r²SCAN+rVV10, the best at each charge that the defect held. A relaxation stops, often at its first step in the second functional, once it is predicted to gain under 4 meV more in the first or 8 meV in the second, and that gain is counted. One that runs out of steps may have up to 50 meV left. The size correction (after Kumagai and Oba) uses a static permittivity of 8.9 to 12.7 by axis.", "The remaining notes are on the crystal's structure and ground state.", "The gap in r²SCAN+rVV10 is typically 20 to 30% too narrow, by our tests."], "caution": "Some of these results are doubtful; see the notes after them.", "values": {"host_band_gap_eV": 5.8, "stable_charges": [1, 0, -1], "transition_levels": [{"charges": "+1/0", "above_valence_band_eV": 0.35, "below_conduction_band_eV": 5.46}, {"charges": "0/-1", "above_valence_band_eV": 1.06, "below_conduction_band_eV": 4.75}], "formation_energy_with_fermi_level_at_valence_band_top_eV": {"+1": 1.75, "0": 2.1, "-1": 3.15}, "formation_energy_with_fermi_level_in_mid_gap_eV": 0.25, "growth_for_these_energies": {"favours_the_defect": "most", "chemical_potentials_from_elements_at_0_K_eV": {"O": -2.1, "F": -2.98}, "in_equilibrium_with": ["solid B₂O₃ from the Materials Project", "solid SnO₂ from the Materials Project"]}, "opposite_growth": {"chemical_potentials_from_elements_at_0_K_eV": {"O": -3.76, "F": -3.8}, "in_equilibrium_with": ["elemental Sn", "solid BOF from our own calculations", "solid Sn(BF₄)F from our own calculations"], "adds_to_formation_energy_eV": 0.84}, "unpaired_electrons": {"+1": 0, "0": 1, "-1": 0}, "capture_of_a_carrier": {"charge_before": 0, "captures": "electron", "zero_phonon_line_eV": 4.74, "relaxation_energy_eV": 1.14, "mean_phonon_energy_meV": 74, "huang_rhys_factor": null, "classical_barrier_to_nonradiative_capture_eV": 2.87, "emission_peak_if_radiative_eV": 3.61, "emission_width_at_300_K_eV": 0.72}}, "structure": {"cell": {"a": 4.497, "c": 4.67}, "sites": [["Sn", "1a", 0, 0, 0], ["B", "2b", "1/3", "2/3", 0.4104], ["O", "3c", 0.3924, 0, 0.3059], ["F", "2b", "1/3", "2/3", 0.7148]], "relaxed_in": "r²SCAN+rVV10", "starting_structure": "a calculated one from the Open Quantum Materials Database"}, "ground_state": {"method": "r²SCAN+rVV10", "program": "our DFT code", "energy_above_hull_meV_per_atom": 0, "magnetic_order": "none"}, "notes_on_the_results": {"notes": ["Aligned by the mean electrostatic potential, HSE06's valence-band top lies 0.50 eV below r²SCAN+rVV10's, and its conduction-band bottom 0.32 eV above r²SCAN+rVV10's, whose gap is 4.99 eV with the supercell's settings. These values leave out spin–orbit coupling, which narrows the ground state's gap by 0.05 eV. Unless it is said below, a deep level stays put while those edges move, so its depth changes by that edge's shift.", "At a charge of −1, it has 1 B at 1.42 Å, where F had 1 B at 1.42 Å. At a charge of 0, with one unpaired electron and 68% of the atoms' spin on one Sn and one O, it has 1 B at 1.45 Å and 1 Sn at 2.13 Å, where F had 1 B at 1.42 Å, and lies 0.3 Å off the site. At a charge of +1, it has 1 B at 1.49 Å and 1 Sn at 2.01 Å, where F had 1 B at 1.42 Å, and lies 0.4 Å off the site.", "At a charge of 0 the defect can capture an electron from the conduction-band bottom, which frees 4.74 eV. The atoms then move, by 5.4 amu^½ Å in mass-weighted distance, and give 1.14 eV to phonons, so the emission peaks at 3.61 eV. Of that relaxation, 0.41 eV is the correction for the cell's size, mostly for the ions' polarisation beyond it. The motion and its forces are only those within the cell. By the forces that set off that motion, the phonons' mean energy is 74 meV, and so the Huang–Rhys factor is 15. That makes the band 0.68 eV wide at half its height in the cold, and 0.72 eV at 300 K. The two states' parabolas cross 2.9 eV up, which is the classical barrier to capture without light. Any error in HSE06's gap passes into these energies. Stiff modes rule the phonons' mean energy, and far softer ones the atoms' motion, so that Huang–Rhys factor can't be trusted. The electron is taken from its band's edge, though by this method it first traps itself in this crystal, by 0.71 eV, which would lower the zero-phonon line by as much. In our tests in GaN, this method's emission peaks were 0.15 to 0.9 eV too low.", "F₂ and O₂ are taken as no richer than at 1000 K and 1 bar, and all else is at 0 K. With the Fermi level less than 2.65 eV below the conduction-band bottom its energy is below zero, so it would form until it had pushed the Fermi level back.", "The level (+1/0) lies inside r²SCAN's own valence band, and would leave the gap if it moved with that edge to HSE06's. By this method, the last hole at a charge of +1 is bound hardly more deeply, if at all, than one that traps itself in the perfect crystal, which gains 0.83 eV with its self-interaction avoided. So it may belong or pass to the host, and that charge may not be stable. Only the nearest neighbours are listed, so longer bonds may be left out. HSE06 often makes so wide a gap too narrow, by a few tenths of an eV or, in the widest, by over 2 eV, so levels may lie further from one edge or both than is given, and one just inside the true gap may be missed. The edges' error also passes into the formation energies of charged states, and of those with a shallow or localised carrier."], "on_the_method": {"known_error": "This sort of defect wasn't checked systematically, but donors' levels deeper than 0.1 eV were 0.4 eV from measured ones on average, and anion vacancies' 0.6 eV; formation energies were 0.5 eV off for Schottky and Frenkel pairs, nearly all in halides, and a like calculation of neutral oxygen vacancies was 0.8 eV off."}}, "run_times": {"this_property": ["Our DFT code, r²SCAN single point (8 atoms, 5×5×5 k-mesh): 3 s on 4 vCPUs (Intel Xeon 6975P-C).", "Our DFT code, r²SCAN single point (8 atoms, 648 k-points): 11 s on 4 vCPUs (Intel Xeon).", "Our DFT code, r²SCAN single point with band energies, 3 runs (8 atoms): from 6 s (5×5×5 k-mesh, bands at 24 k-points) to 11 s (5×5×5 k-mesh, bands at 108 k-points) on 4 vCPUs (Intel Xeon), summing to 24 s.", "Our DFT code, HSE06 single point with band energies (8 atoms, 81 k-points, bands at 3 k-points): 16 s on 16 vCPUs (Intel Xeon).", "Our DFT code, r²SCAN DFPT Γ-point phonons, permittivity and Born charges with their ground state (8 atoms, 5×5×5 k-mesh, further k-points of its own for the field's response): 33 s on 4 vCPUs (Intel Xeon).", "pydefect, finite-size charge corrections, 10 runs: 2 to 3 s each on 4 vCPUs, summing to 22 s.", "Its runs, timed or not, include those on the perfect crystal, and any on an element, but not those behind its hull of competing phases."]}}